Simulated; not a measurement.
{"formula": "La2Ag3", "space_group": "I4/mmm", "property": "Bader charges", "method": {"name": "r²SCAN, with Bader's analysis of the density", "program": "our DFT code", "known_error": "In our tests on over 100 crystals, our DFT code's and VASP's mean charges of an element differed by 0.01 e in the median, and by about 0.3 e at most, in perchlorates, where our DFT code's match a calculation with all the electrons."}, "notes": ["Sites are numbered by element in the order of the structure's list, and are given only where an element's atoms differ by 0.05 e or more.", "A Bader charge is not an oxidation state: in a salt it's usually smaller, and in an alloy it also counts how the atoms share the space.", "Our own script averages the atoms' charges, and gives any maximum of the density on a bond between two like atoms of a non-metal or metalloid to those atoms.", "Electrons between the atoms, as in an electride, count as an atom's unless the density has a maximum there."], "structure": {"cell": {"a": 3.783, "c": 17.833}, "sites": [["La", "4e", 0, 0, 0.391], ["Ag", "2a", 0, 0, 0], ["Ag", "4e", 0, 0, 0.2132]], "relaxed_in": "r²SCAN", "starting_structure": "a calculated one from the Alexandria database"}, "values": {"mean_charges_e": {"La": 1.34, "Ag": -0.89}, "charges_of_unlike_sites_e": {"Ag1": -1.27, "Ag2": -0.71}, "mean_basin_volumes_Å3": {"La": 24.2, "Ag": 26.4}}, "ground_state": {"method": "r²SCAN", "program": "our DFT code", "energy_above_hull_meV_per_atom": 47, "magnetic_order": "none"}, "notes_on_the_results": {"notes": ["The remaining notes are on the crystal's structure and ground state.", "Another structure of this formula, one from Alexandria in space group Cmcm, lies 28 meV per atom below the crystal."]}, "run_times": {"this_property": ["Our DFT code, r²SCAN single point with Bader charges (5 atoms, 675 k-points): 21 s on 4 vCPUs (Intel Xeon)."]}}